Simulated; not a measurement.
{"title": "HF breaking the Ge–Ge back bond of (*Ge)(*GeH)GeF₂, with a second HF as the proton's relay, on Ge(110), with one H on each top Ge atom (after 1 HF)", "sort": "cleavage of a back bond", "process": "chemical etching, by neutral molecules or atoms in a vacuum, with no ions, light or solvent", "equation": "(*Ge)(*GeH)GeF₂ + HF(g) + HF(g) → (*GeH)GeF₃ + *GeH + HF(g)", "notation": "A star marks an atom that is bound to the rest of the solid, a dot a dangling bond, and (g) one molecule or atom in the gas.", "surface": "Ge(110), with one H on each top Ge atom. On the reacting Ge atom, F took the place of H. The surface had already been through (*Ge)(*GeH)₂GeF + HF(g) → (*Ge)(*GeH)GeF₂ + *GeH₂. Each earlier step gave the lowest such product that a search found, whatever its barrier.", "molecules": ["HF, hydrogen fluoride"], "series": [{"series": "A molecule breaks one of a surface atom's bonds (the etchant: HF; the surface: Ge(110), with one H on each top Ge atom; the site: 1; the bond: to *Ge (a back bond); the atom's end groups: F₂; the atom's bonds to the solid: 2; the earlier steps: 1 × HF)", "what_changes": "the proton's relay", "here": "HF"}, {"series": "A molecule breaks one of a surface atom's bonds (the etchant: HF; the proton's relay: HF; the surface: Ge(110), with one H on each top Ge atom; the site: 1; the atom's end groups: F₂; the atom's bonds to the solid: 2; the earlier steps: 1 × HF; the kind of bond: one to the solid)", "what_changes": "the bond", "here": "to *Ge (a back bond)"}, {"series": "A molecule breaks one of a surface atom's bonds (the etchant: HF; the proton's relay: HF; the atom's end groups: F₂; the atom's bonds to the solid: 2; the earlier steps: 1 × HF; the kind of bond: one to the solid)", "what_changes": "the surface and its site, and where an atom has unlike bonds the one that breaks", "here": "Ge(110), with one H on each top Ge atom; site 1; (*Ge)(*GeH)GeF₂; bond to *Ge (a back bond)"}, {"series": "A molecule breaks one of a surface atom's bonds (the etchant: HF; the proton's relay: HF; the surface: Ge(110), with one H on each top Ge atom; the site: 1; the atom's end groups at first: F; the kind of bond: one to the solid; the earlier steps' gas: HF)", "what_changes": "the number of earlier steps on that atom, and where an atom has unlike bonds the one that breaks", "here": "1, (*Ge)(*GeH)GeF₂, bond to *Ge (a back bond)"}], "method": {"slab": "The slab was cut from the bulk crystal, with 5 atomic layers and an H-capped back. The lowest layer and its H are held. For this record DFT relaxed all but the 24 held atoms of the slab's 86 (Ge₆₀H₂₄F₂), in a periodic cell of 12.00 by 11.31 Å at 90° (1.36 nm²) that is 27.5 Å high. The cell's sides and the held atoms' places were set beforehand, with our DFT code, another plane-wave PAW code.", "dft": "Plane-wave PAW DFT in VASP 6.6.1, with a cutoff of 500 eV, a 2×2 mesh of k-points shifted from Γ by 0.5 and 0.5 of a step, Gaussian smearing of 0.01 eV and a dipole correction. Each gas is one molecule in a box, at the same cutoff. The PAW datasets are VASP's F_GW_new, Ge_GW, Ge_d and H_GW, whose projectors are applied in real space on slabs. Of an element's two, the one with the d shell as valence is for its atoms in the bonds that the search named, those that leave, those bound to N, O or F before the step, and a gas's. Structures were converged on r²SCAN+rVV10's own forces, to 0.045 eV/Å unless a doubt says otherwise, by our optimiser, in which a learned potential only chooses the next point. Each energy is then a single point from a fresh start, with its total moment held at a whole number. Where a closed shell on a slab had orbitals that polarise easily, or a narrow gap, a start with opposed moments was tried too, and a triplet if that won, if the gap was narrow or, in r²SCAN+rVV10, if one atom had filled and empty levels close together. A molecule with a small gap was tried at other total moments. Other methods began from r²SCAN+rVV10's moments, and on a slab kept an open shell's total. The lowest state is given, and that search can miss a lower one. The values in HSE06-D3(BJ), rev-vdW-DF2 and RPBE are such single points on r²SCAN+rVV10's structures, and not those methods' own minima or saddles. RPBE has no dispersion term, so can put a state that dispersion binds, as it does a large adsorbed molecule, far too high. Short launches in RPBE start each run, seed its spins, and print the charges of r²SCAN+rVV10's orbitals, which they then hold still. Their energies and forces, of which VASP can warn, aren't used. HSE06's exact exchange is on VASP's coarser grid (PRECFOCK = Fast), which by an estimate puts about 1% of such cases off by 0.02 to 0.05 eV, or over 10% of a small value.", "search": "Paths were searched with the potential PET-MAD (PET-MAD-S 1.6, learned from r²SCAN without spin), with D3(BJ) added. From 1 choice of reacting atoms it relaxed 179 poses with the bonds half made, tried to climb from 27 of them to saddles, and drove the bonds from 16 other starts, and found 5 paths, repeats included. 3 of the lowest paths were then tried in DFT. The record gives one that runs downhill from the gas if there is one, and otherwise the lowest, preferring those without side reactions. Each saddle has a negative curvature in DFT, and was followed down on both sides. A lower path, or another reaction altogether, may exist. Any barrier between the gas and the path's start wasn't searched for in DFT. Beside those counts, a second search from 34 new starts, with another learned potential, offered DFT no further path. The lowest product was also sought by a second search, from new starts.", "clusters": "A value “on a cluster” is the slab's in HSE06-D3(BJ), plus the named method's less HSE06-D3(BJ)'s on H18F4Ge7, which is cut from each structure around the reacting atoms, with H on its 13 cut bonds. A gas is its own cluster. Those runs are PySCF's, all-electron and scalar-relativistic (X2C), with density fitting and no counterpoise correction. The functionals are in x2c-TZVPPall with added diffuse functions, and the VV10 and rVV10 terms are evaluated on densities that were converged without them. Whatever the cluster leaves out, such as most of a molecule's binding by dispersion, stays the hybrid's. As a test of the cut, the change from r²SCAN+rVV10 to HSE06-D3(BJ) in the barrier differs by 0.01 eV between cluster and slab, or 1% of that value. In six steps of deposition, ωB97M-V's values on a cluster lay a mean 0.07 eV (6%) from its values on the whole slab in our DFT code, mostly binding more, and 0.19 eV (25%) for one adsorption.", "zero_point_terms": "They are harmonic, from the vibrations of 13 atoms at and around the reacting bonds, with all the others held. DFT's are from central differences of 0.03 Å, which soften the turning of an X–H, so that a free H₂'s or HF's reads up to about 200i cm⁻¹. "}, "known_errors": ["Where 17 saddles from the same search were set against experiments, mostly for small molecules on silicon and metals, r²SCAN+rVV10's energy from the gas was off by 0.38 eV on average (70% of their mean size), and too low in 16. Against seven measured activation energies of eliminations from silanes, halodisilanes and germanes in the gas, r²SCAN+rVV10 with zero-point terms was off by 0.18 eV on average (8%), and missed our mark on the changes between like reactions (0.28 eV off, or about 100% of their mean size). On those molecules ωB97M-V (7%) and CCSD(T) (5%) met our marks. The highest step of one atom's removal didn't predict the measured activation energies of eight whole etches of Si and SiO₂, and missed our mark. Three of those, all by halogens or their atoms, had a stage for which no path to a stable product was found, and the other five were off by 0.8 eV on average (about 80%). These checks, and any counts of repeated searches, are from calculations in our DFT code, another code. The quickest 26 of 28 steps that were searched afresh in both codes had the same sort of outcome, though in one a search found only a part of the path. Their r²SCAN+rVV10 barriers and other energies differed by a mean 0.018 eV (under 2%), and by at most 0.05 eV but for two reaction energies (0.13 and 0.28 eV), whose searches probably found different products. The other 2 weren't compared.", "In a random 44 steps with a whole barrier, a harder search from another seed moved that by a mean 0.04 eV (3%), and lowered no highest saddle by over 0.05 eV, but in two it found only a barrier 0.3 or 0.5 eV (5 or 48%) higher. Of eight with a partial or stray path, it lowered one by 1.05 eV (75% of those barriers' mean). Of 11 with no barrier, it gave a saddle in one. ", "Energies are electronic ones, extrapolated to no smearing, with no zero-point, thermal or entropy terms and no spin–orbit coupling. They hold for this slab and coverage, and the slab's size wasn't varied for this case.", "A surface that earlier steps prepared may not be in its lowest form. ", "An earlier step can leave the site far uphill, by up to 4 eV on diamond and SiC and about 1 eV on H-ended (110) faces of Si and Ge. The next step can relieve that strain, which may then be half or more of its reaction energy."], "doubts": ["Some of these results are doubtful; see the notes after them."], "reacting_bonds": {"mechanism_searched": "The reacting Ge atom gains F, and the Ge atom from which it parts gains H. The proton goes by way of a second HF, which takes it and gives up one of its own.", "site_and_mechanism": "by a relay", "bonds_to_form": ["Ge49–F87", "F89–H88", "Ge45–H90"], "bonds_to_break": ["F87–H88", "F89–H90", "Ge49–Ge45"]}, "outcome": "Two saddles were found on the path. On its path the second molecule reacts by itself, and relays no proton, and the first only takes its place afterwards.", "values": [{"quantity": "barrier", "definition": "The energy of saddle 1 less that of the adsorbed complex. It's the path's largest rise from a minimum to a later saddle. The path itself starts 0.45 eV above the latter, and no barrier between those two was calculated.", "eV": {"r²SCAN+rVV10": 1.67, "HSE06-D3(BJ)": 1.85, "rev-vdW-DF2": 1.59, "RPBE": 1.66, "ωB97M-V on a cluster": 1.93}, "agreement": "The slab's 3 methods with dispersion span 0.26 eV, or 16% of r²SCAN+rVV10's value.", "zero_point_term_to_add_eV": {"r²SCAN+rVV10": -0.12}}, {"quantity": "saddle's energy from the gas", "definition": "The energy of saddle 1 less that of the reactants apart. It's negative where the saddle lies below the gas's level.", "eV": {"r²SCAN+rVV10": 0.72, "HSE06-D3(BJ)": 1.0, "rev-vdW-DF2": 0.72, "RPBE": 1.19, "ωB97M-V on a cluster": 1.19}, "agreement": "The slab's 3 methods with dispersion agree on the sign, and span 0.28 eV, or 39% of r²SCAN+rVV10's value. RPBE, without dispersion, has the same sign as r²SCAN+rVV10.", "zero_point_term_to_add_eV": {"r²SCAN+rVV10": 0.03}}, {"quantity": "reverse barrier", "definition": "The energy of saddle 1 less that of intermediate 1. It's the largest such rise on the way back from the path's end.", "eV": {"r²SCAN+rVV10": 1.68, "HSE06-D3(BJ)": 1.81, "rev-vdW-DF2": 1.58, "RPBE": 1.98, "ωB97M-V on a cluster": 2.11}, "agreement": "The slab's 3 methods with dispersion span 0.23 eV, or 14% of r²SCAN+rVV10's value.", "zero_point_term_to_add_eV": {"r²SCAN+rVV10": -0.05}}, {"quantity": "adsorption energy", "definition": "The energy of the adsorbed complex less that of the reactants apart. It's negative where the gas binds, before it reacts. Only places near the reacting sites were searched.", "eV": {"r²SCAN+rVV10": -0.95, "HSE06-D3(BJ)": -0.84, "rev-vdW-DF2": -0.87, "RPBE": -0.47, "ωB97M-V on a cluster": -0.74}, "agreement": "The slab's 3 methods with dispersion agree on the sign, and span 0.11 eV, or 12% of r²SCAN+rVV10's value. RPBE, without dispersion, has the same sign as r²SCAN+rVV10.", "zero_point_term_to_add_eV": {"r²SCAN+rVV10": 0.15}}, {"quantity": "reaction energy", "definition": "The energy of the products apart less that of the reactants apart. It's negative where the step releases energy. The surface after was relaxed from this path's end, and may not be in its lowest form.", "eV": {"r²SCAN+rVV10": -0.56, "HSE06-D3(BJ)": -0.44, "rev-vdW-DF2": -0.48, "RPBE": -0.59, "ωB97M-V on a cluster": -0.58}, "agreement": "The slab's 3 methods with dispersion agree on the sign, and span 0.12 eV, or 21% of r²SCAN+rVV10's value. RPBE, without dispersion, has the same sign as r²SCAN+rVV10.", "zero_point_term_to_add_eV": {"r²SCAN+rVV10": 0.01}}, {"quantity": "reaction energy before anything leaves", "definition": "The energy of the path's end less that of the reactants apart.", "eV": {"r²SCAN+rVV10": -0.93, "HSE06-D3(BJ)": -0.74, "rev-vdW-DF2": -0.83, "RPBE": -0.59, "ωB97M-V on a cluster": -0.89}, "agreement": "The slab's 3 methods with dispersion agree on the sign, and span 0.19 eV, or 20% of r²SCAN+rVV10's value. RPBE, without dispersion, has the same sign as r²SCAN+rVV10.", "zero_point_term_to_add_eV": {"r²SCAN+rVV10": 0.08}}, {"quantity": "desorption energy of what leaves", "definition": "The energy of the products apart less that of the path's end. It includes the surface's relaxation afterwards, and no barrier to it was searched for.", "eV": {"r²SCAN+rVV10": 0.38, "HSE06-D3(BJ)": 0.3, "rev-vdW-DF2": 0.35, "RPBE": 0.0, "ωB97M-V on a cluster": 0.31}, "agreement": "The slab's 3 methods with dispersion agree on the sign, and span 0.08 eV, or 21% of r²SCAN+rVV10's value.", "zero_point_term_to_add_eV": {"r²SCAN+rVV10": -0.07}}], "rate_constants": {"about": "log₁₀ of rates in s⁻¹ over one saddle at one site, by harmonic transition-state theory. Each takes its method's energies, and r²SCAN+rVV10's quantum vibrations of the atoms that the zero-point terms cover, with those under 50 cm⁻¹ raised to that. The spread is that of the methods with dispersion. It isn't the whole error, since tunnelling, other paths, anharmonic motion and the other atoms' entropy are left out. None is given where a barrier is too low for the theory, or from a molecule that the method binds by under 3kT. They haven't been checked against measurements, and aren't rates of growth or etching.", "tables": [{"of": "From the adsorbed complex over saddle 1. The molecule can desorb instead, so this doesn't rank gases by how readily they react.", "rates": [{"celsius": 25, "log10_per_second": {"r²SCAN+rVV10": -13.8, "HSE06-D3(BJ)": -16.8, "rev-vdW-DF2": -12.4, "RPBE": -13.7, "ωB97M-V on a cluster": -18.3}, "spread_in_decades": 5.9}, {"celsius": 250, "log10_per_second": {"r²SCAN+rVV10": -2.5, "HSE06-D3(BJ)": -4.2, "rev-vdW-DF2": -1.7, "RPBE": -2.4, "ωB97M-V on a cluster": -5.0}, "spread_in_decades": 3.3}, {"celsius": 600, "log10_per_second": {"r²SCAN+rVV10": 3.6, "HSE06-D3(BJ)": 2.5, "rev-vdW-DF2": 4.0, "RPBE": 3.6, "ωB97M-V on a cluster": 2.0}, "spread_in_decades": 2.0}]}, {"of": "Backwards from intermediate 1 over saddle 1. The molecule can desorb instead, so this doesn't rank gases by how readily they react.", "rates": [{"celsius": 25, "log10_per_second": {"r²SCAN+rVV10": -15.4, "HSE06-D3(BJ)": -17.7, "rev-vdW-DF2": -13.8, "RPBE": -20.5, "ωB97M-V on a cluster": -22.8}, "spread_in_decades": 9.0}, {"celsius": 250, "log10_per_second": {"r²SCAN+rVV10": -3.5, "HSE06-D3(BJ)": -4.8, "rev-vdW-DF2": -2.6, "RPBE": null, "ωB97M-V on a cluster": -7.7}, "spread_in_decades": 5.1}, {"celsius": 600, "log10_per_second": {"r²SCAN+rVV10": 2.9, "HSE06-D3(BJ)": 2.1, "rev-vdW-DF2": 3.4, "RPBE": null, "ωB97M-V on a cluster": 0.4}, "spread_in_decades": 3.0}]}]}, "notes": ["Where two minima follow each other on the path, the saddle between them wasn't located. They can differ in conformation or in bonding.", "A separate search over sites and conformers found no product of this equation alone that lies more than 0.05 eV below this path's."], "states": {"about": "All of these are r²SCAN+rVV10's, unless a key names another method. An atom's number is its place in the cell, and a bonded neighbour is any atom within about 1.3 times the sum of the covalent radii, which at a saddle can be a mere contact. Energies count from the surface before the step, with any arriving gas far away. An imaginary wavenumber is from DFT's curvature along a direction that the optimiser's model gave, so its size is roughly a lower limit. Stiff vibrations are the harmonic ones above 1300 cm⁻¹, of the atoms around the reacting bonds alone. A slab's gap and edges are those of the whole thin slab at its k-points, surface states and underside included, so they aren't the material's own. Those points omit Γ, so they can overstate even the slab's gap, and serve only to compare states. Where a molecule has no bound empty level, its LUMO is a state of its box. The dipole is the whole cell's, and is positive where its positive end is on top. Bader's charges are left out where their basins were doubtful, and on a slab with covalent bonds between like atoms, where their signs can mislead. Hirshfeld's are on another scale, and are usually several times smaller. ", "in_order": [{"state": "the surface before the step", "is": "a minimum", "lengths_Å": {"Ge49–Ge45": 2.44}, "stiff_vibrations_per_cm": [2081], "bonded_neighbours_Å": {"Ge45": "Ge37 2.44, Ge49 2.44, Ge28 2.45, Ge39 2.46", "Ge49": "F85 1.76, F84 1.77, Ge45 2.44, Ge57 2.46"}, "hirshfeld_charges_e": {"Ge45": -0.01, "Ge49": 0.33}, "gap_eV": {"r²SCAN+rVV10": 2.05, "HSE06-D3(BJ)": 2.41}, "band_edges_from_the_vacuum_eV": {"r²SCAN+rVV10": {"highest_filled": -5.24, "lowest_empty": -3.19}, "HSE06-D3(BJ)": {"highest_filled": -5.42, "lowest_empty": -3.01}}, "dipole_e_Å": -0.22}, {"state": "the first arriving gas", "is": "a molecule of HF", "lengths_Å": {"F87–H88": 0.92}, "stiff_vibrations_per_cm": [4055], "bonded_neighbours_Å": {"F87": "H88 0.92", "H88": "F87 0.92"}, "hirshfeld_charges_e": {"F87": -0.22, "H88": 0.22}, "homo_lumo_gap_eV": {"r²SCAN+rVV10": 9.72, "HSE06-D3(BJ)": 10.73}}, {"state": "the second arriving gas", "is": "a molecule of HF", "lengths_Å": {"F89–H90": 0.92}, "stiff_vibrations_per_cm": [4055], "bonded_neighbours_Å": {"F89": "H90 0.92", "H90": "F89 0.92"}, "hirshfeld_charges_e": {"F89": -0.22, "H90": 0.22}, "homo_lumo_gap_eV": {"r²SCAN+rVV10": 9.72, "HSE06-D3(BJ)": 10.73}}, {"state": "the adsorbed complex", "is": "a minimum off the path, the lowest that was found with the gas whole, which may lie at another site", "energy_eV": -0.95, "lengths_Å": {"F89–H88": 3.07, "F87–H88": 0.96, "F89–H90": 0.95, "H88–F85": 1.54, "F89–Ge50": 3.03}, "stiff_vibrations_per_cm": [2088, 3306, 3564], "bonded_neighbours_Å": {"Ge50": "H73 1.54, Ge58 2.43, Ge56 2.43, Ge46 2.44", "F85": "Ge49 1.82", "F87": "H88 0.96", "H88": "F87 0.96", "F89": "H90 0.95", "H90": "F89 0.95"}, "hirshfeld_charges_e": {"Ge50": 0.07, "F85": -0.18, "F87": -0.16, "H88": 0.14, "F89": -0.22, "H90": 0.13}, "gap_eV": {"r²SCAN+rVV10": 2.0, "HSE06-D3(BJ)": 2.36}, "dipole_e_Å": -0.54}, {"state": "the path's start", "is": "a minimum", "energy_eV": -0.5, "lengths_Å": {"Ge49–F87": 3.48, "F89–H88": 2.66, "Ge45–H90": 3.87, "F87–H88": 0.96, "F89–H90": 0.96, "Ge49–Ge45": 2.53}, "other_bonds_since_the_reactants": "Ge49–H86 formed"}, {"state": "saddle 1", "is": "a saddle", "energy_eV": 0.72, "lengths_Å": {"Ge49–F87": 3.9, "F89–H88": 2.59, "Ge45–H90": 1.94, "F87–H88": 0.94, "F89–H90": 1.07, "Ge49–Ge45": 3.28}, "angles_deg": {"H88–F87–Ge49": 23, "Ge45–Ge49–F87": 87, "F87–H88–F89": 108, "H90–F89–H88": 110, "F89–H90–Ge45": 169, "Ge49–Ge45–H90": 41}, "imaginary_wavenumber_per_cm": 310, "stiff_vibrations_per_cm": [1599, 2058, 3700], "bonded_neighbours_Å": {"Ge45": "H90 1.94, Ge39 2.45, Ge28 2.47, Ge37 2.48", "Ge49": "F85 1.74, F84 1.78, F89 2.04, H86 1.90, Ge57 2.47", "F87": "H88 0.94", "H88": "F87 0.94", "F89": "H90 1.07, Ge49 2.04", "H90": "F89 1.07, Ge45 1.94"}, "hirshfeld_charges_e": {"Ge45": -0.05, "Ge49": 0.43, "F87": -0.22, "H88": 0.13, "F89": -0.09, "H90": 0.06}, "gap_eV": {"r²SCAN+rVV10": 1.36, "HSE06-D3(BJ)": 1.73}, "dipole_e_Å": -0.53, "other_bonds_since_the_reactants": "Ge49–H86 formed"}, {"state": "intermediate 1", "is": "a minimum", "energy_eV": -0.96, "lengths_Å": {"Ge49–F87": 3.83, "F89–H88": 3.05, "Ge45–H90": 1.54, "F87–H88": 0.94, "F89–H90": 2.51, "Ge49–Ge45": 4.5}, "stiff_vibrations_per_cm": [2067, 2096, 3671], "bonded_neighbours_Å": {"Ge45": "H90 1.54, Ge28 2.43, Ge39 2.43, Ge37 2.44", "Ge49": "F85 1.73, F89 1.74, F84 1.77, Ge57 2.44", "F87": "H88 0.94", "H88": "F87 0.94", "F89": "Ge49 1.74", "H90": "Ge45 1.54"}, "hirshfeld_charges_e": {"Ge45": 0.05, "Ge49": 0.5, "F87": -0.23, "H88": 0.14, "F89": -0.22, "H90": -0.07}, "gap_eV": {"r²SCAN+rVV10": 2.02, "HSE06-D3(BJ)": 2.39}, "dipole_e_Å": -0.68, "other_bonds_since_the_reactants": "Ge49–F89 formed"}, {"state": "intermediate 2", "is": "a minimum", "energy_eV": -0.93, "lengths_Å": {"Ge49–F87": 3.79, "F89–H88": 1.64, "Ge45–H90": 1.54, "F87–H88": 0.94, "F89–H90": 2.76, "Ge49–Ge45": 4.84}, "other_bonds_since_the_reactants": "Ge49–F89 formed"}, {"state": "saddle 2", "is": "a saddle", "energy_eV": -0.15, "lengths_Å": {"Ge49–F87": 2.05, "F89–H88": 1.25, "Ge45–H90": 1.53, "F87–H88": 1.07, "F89–H90": 2.42, "Ge49–Ge45": 4.72}, "angles_deg": {"H88–F87–Ge49": 78, "Ge45–Ge49–F87": 85, "F87–H88–F89": 140, "H90–F89–H88": 106, "F89–H90–Ge45": 129, "Ge49–Ge45–H90": 11}, "imaginary_wavenumber_per_cm": 318, "stiff_vibrations_per_cm": [2007, 2057, 2115], "bonded_neighbours_Å": {"Ge45": "H90 1.53, Ge28 2.43, Ge39 2.43, Ge37 2.44", "Ge49": "F84 1.73, F85 1.75, F89 2.02, F87 2.05, Ge57 2.45", "F87": "H88 1.07, Ge49 2.05", "H88": "F87 1.07, F89 1.25", "F89": "H88 1.25, Ge49 2.02", "H90": "Ge45 1.53"}, "hirshfeld_charges_e": {"Ge45": 0.04, "Ge49": 0.49, "F87": -0.14, "H88": 0.13, "F89": -0.19, "H90": -0.07}, "gap_eV": {"r²SCAN+rVV10": 1.91, "HSE06-D3(BJ)": 2.29}, "dipole_e_Å": -0.61}, {"state": "the path's end", "is": "a minimum", "energy_eV": -0.93, "lengths_Å": {"Ge49–F87": 1.77, "F89–H88": 0.95, "Ge45–H90": 1.54, "F87–H88": 1.55, "F89–H90": 2.56, "Ge49–Ge45": 5.1}, "stiff_vibrations_per_cm": [2056, 2073, 3483], "bonded_neighbours_Å": {"Ge45": "H90 1.54, Ge28 2.43, Ge39 2.44, Ge37 2.45", "Ge49": "F85 1.73, F84 1.73, F87 1.77, Ge57 2.44", "F87": "Ge49 1.77", "H88": "F89 0.95", "F89": "H88 0.95", "H90": "Ge45 1.54"}, "hirshfeld_charges_e": {"Ge45": 0.05, "Ge49": 0.51, "F87": -0.17, "H88": 0.14, "F89": -0.18, "H90": -0.07}, "gap_eV": {"r²SCAN+rVV10": 2.01, "HSE06-D3(BJ)": 2.38}, "dipole_e_Å": -0.54}, {"state": "the surface after the step", "is": "a minimum", "lengths_Å": {"Ge49–F87": 1.74, "Ge45–H90": 1.54, "Ge49–Ge45": 4.64}, "stiff_vibrations_per_cm": [2070, 2093], "bonded_neighbours_Å": {"Ge45": "H90 1.54, Ge39 2.43, Ge28 2.43, Ge37 2.44", "Ge49": "F85 1.73, F84 1.74, F87 1.74, Ge57 2.43", "F87": "Ge49 1.74", "H90": "Ge45 1.54"}, "hirshfeld_charges_e": {"Ge45": 0.05, "Ge49": 0.5, "F87": -0.22, "H90": -0.06}, "gap_eV": {"r²SCAN+rVV10": 2.06, "HSE06-D3(BJ)": 2.43}, "band_edges_from_the_vacuum_eV": {"r²SCAN+rVV10": {"highest_filled": -5.77, "lowest_empty": -3.71}, "HSE06-D3(BJ)": {"highest_filled": -5.95, "lowest_empty": -3.53}}, "dipole_e_Å": -0.6}, {"state": "the leaving gas", "is": "a molecule of HF", "lengths_Å": {"F89–H88": 0.92}, "stiff_vibrations_per_cm": [4049], "bonded_neighbours_Å": {"H88": "F89 0.92", "F89": "H88 0.92"}, "hirshfeld_charges_e": {"H88": 0.22, "F89": -0.22}, "homo_lumo_gap_eV": {"r²SCAN+rVV10": 9.71, "HSE06-D3(BJ)": 10.73}}]}, "structures": {"about": "Positions in Å of the reacting groups and the atoms that hold them, with the vacuum along +z. The minima and saddles are r²SCAN+rVV10's. The slab is periodic in its plane, so two bonded atoms may be printed a cell apart.", "the path's start": "Ge28 6.00 1.38 11.33; Ge37 4.00 -1.46 13.37; Ge39 8.03 -1.47 13.32; Ge45 6.02 -0.06 13.39; Ge49 6.52 1.30 15.47; Ge57 8.23 2.97 15.20; F84 7.43 -0.05 16.34; F85 5.80 1.73 17.03; H86 5.11 2.31 14.81; F87 5.87 -1.04 17.96; H88 6.59 -0.66 17.45; F89 4.28 -0.13 16.25; H90 4.75 -0.44 17.02", "saddle 1": "Ge28 5.99 1.38 11.32; Ge37 4.07 -1.44 13.22; Ge39 7.98 -1.43 13.26; Ge45 6.04 0.06 13.41; Ge49 6.56 1.61 16.26; Ge57 8.34 2.99 15.27; F84 7.41 0.22 17.00; F85 5.93 2.28 17.74; H86 5.21 2.56 15.34; F87 6.12 -1.86 17.99; H88 6.57 -1.09 17.72; F89 4.98 0.31 16.22; H90 5.24 0.18 15.18", "saddle 2": "Ge28 5.99 1.40 11.21; Ge37 4.01 -1.44 13.22; Ge39 8.01 -1.43 13.24; Ge45 6.01 -0.05 13.16; Ge49 6.82 2.35 17.14; Ge57 8.36 3.08 15.38; F84 7.78 1.97 18.53; F85 6.00 3.79 17.71; H86 5.23 2.37 15.52; F87 5.18 1.36 17.87; H88 5.70 0.57 17.36; F89 6.72 0.40 16.64; H90 6.02 0.88 14.38", "the path's end": "Ge28 5.99 1.39 11.21; Ge37 4.01 -1.43 13.27; Ge39 8.00 -1.44 13.25; Ge45 6.01 -0.03 13.19; Ge49 7.08 2.77 17.32; Ge57 8.44 3.14 15.34; F84 8.22 2.67 18.62; F85 5.97 3.98 17.87; H86 5.22 2.40 15.60; F87 6.15 1.30 17.68; H88 6.01 0.01 16.84; F89 5.95 -0.76 16.28; H90 6.07 0.95 14.38"}, "notes_on_the_results": {"doubts": ["The path's start lies 0.45 eV above the adsorbed complex. No path up to it was converged, so a higher saddle may lie there."]}, "run_times": ["search for the lowest product with the learned potential PET-MAD and D3(BJ), 3 runs (86 to 90 atoms): 179 to 206 s each on 16 vCPUs (AMD EPYC, Intel Xeon).", "relaxations with the learned potential PET-MAD and D3(BJ) (86 atoms): 174 s on 8 vCPUs (AMD EPYC).", "search for the step's paths with the learned potential PET-MAD and D3(BJ) (90 atoms): 5,855 s on 16 vCPUs (AMD EPYC).", "starts for a second search with the learned potential PET-MAD and D3(BJ) (90 atoms): 483 s on 8 vCPUs (AMD EPYC).", "searches for saddles and their ends with a learned potential, and not DFT (90 atoms): 160 s on one shared H100.", "first guesses at the step's saddles with the learned potential PET-MAD and D3(BJ) (88 atoms): 180 s on 16 vCPUs (Intel Xeon).", "relaxations with a learned potential, and not DFT (88 atoms): 54 s on one shared H100.", "checks of the proposed structures with the learned potential PET-MAD and D3(BJ) (88 atoms): 16 s on 8 vCPUs (AMD EPYC).", "single points of a molecule or a capped cluster in HSE06-D3(BJ), ωB97M-V, r²SCAN+rVV10, in a triple-zeta basis, in PySCF, 7 runs (25 to 29 atoms): 229 to 359 s each on 16 vCPUs (AMD EPYC).", "single points of a molecule or a capped cluster in HSE06-D3(BJ), ωB97M-V, r²SCAN+rVV10, in a triple-zeta basis, in PySCF, 2 runs (2 atoms): 6 to 10 s each on 8 vCPUs (AMD EPYC, Intel Xeon)."]}